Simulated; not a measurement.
{"formula": "Eu5Si3H", "space_group": "I422", "property": "altermagnetism and spin splitting", "method": {"name": "r²SCAN", "program": "dft", "known_error": "Its classing of a given order agreed with a second analysis for all 137 antiferromagnets in our tests, so it is as sure as the calculated order and structure."}, "notes": ["The remaining notes are on the crystal's structure and ground state.", "r²SCAN can make the volume of a compound of divalent Eu 5% too small.", "r²SCAN puts europium's filled 4f states too high, which often closes a gap.", "r²SCAN can choose the wrong magnetic order in a metal."], "caution": "The crystal's structure or ground state is in some doubt; see the notes after the results.", "structure": {"cell": {"a": 7.859, "c": 14.661}, "sites": [["Eu", "4e", 0, 0, 0.2431], ["Eu", "16k", 0.1704, 0.3271, 0.3992], ["Si", "2a", 0, 0, 0], ["Si", "2b", 0, 0, 0.5], ["Si", "8j", 0.1088, 0.6088, 0.25], ["H", "4c", 0, 0.5, 0]], "relaxed_in": "r²SCAN", "starting_structure": "a calculated one from the Materials Project"}, "values": {"is_altermagnet": false, "largest_spin_moment_within_a_sphere_μB": 6.85, "best_other_order_less_best_altermagnet_meV_per_magnetic_atom": -13}, "ground_state": {"method": "r²SCAN", "program": "dft", "energy_above_hull_meV_per_atom": 1, "magnetic_order": "antiferromagnetic", "kind_of_order_is_decided_in_this_method": false}, "notes_on_the_results": {"notes": ["In the calculated order, spins are parallel out to 3.59 Å, and opposed in all of the Eu1–Eu2 pairs at 3.69 Å and in none of the Eu2–Eu2 pairs at 3.82 Å. An element's sites are numbered as they come in the structure. The real crystal's pattern can be another.", "It isn't an altermagnet, since a translation takes one spin's atoms to the other's, which makes the two spins' bands the same at every k-point. Of the orders that were searched, the best altermagnet lies 13 meV per Eu higher. That compares the best order of each sort on the structure and k-points of the search's rougher runs, and so leaves out what each gains by relaxing.", "The remaining notes are on the crystal's structure and ground state.", "The crystal's relaxation began in space group I4/mcm with 18 atoms in the primitive cell, and didn't keep that symmetry.", "The magnetic order is undecided, since the lowest states are too close to rank with confidence."]}}